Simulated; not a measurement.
{"formula": "CeAlH6", "space_group": "R-3m", "property": "refractive index and optical absorption", "method": {"name": "r²SCAN by independent particles, moved to HSE06's gap, without excitons, local fields, phonons or spin–orbit coupling", "program": "dft", "known_error": "We have no test on magnets, and in our tests on 54 other crystals with direct gaps over 1.2 eV, it missed the refractive index measured below the gap by 3% on average."}, "notes": ["Spin–orbit coupling, which is left out, splits a partly filled f shell, and may change the gap and this spectrum markedly.", "The onsets share the error of HSE06's gap. We have no test on such magnets, and in our tests on 44 magnetic insulators of 3d metals HSE06 missed the measured gap by 0.7 eV on average.", "The remaining notes are on the crystal's structure and ground state.", "r²SCAN leaves the 4f electron of trivalent Ce at the Fermi level, which can make an insulator a metal. A partly filled 4f shell has several states in r²SCAN, and a calculation can end in one that is up to 0.1 eV per atom above the lowest.", "Beside the open 4f shell of trivalent Ce, Eu or Yb, the gap in r²SCAN usually opens at the 4f levels, and was 4 to 8 times too narrow in our tests on five oxides.", "r²SCAN can choose the wrong magnetic order, or give one to a crystal that really has none."], "caution": "Some of these results are doubtful; see the notes after them.", "values": {"refractive_index_at_long_wavelengths": 2.12, "electronic_permittivity": 4.49, "refractive_index_at_589_nm": 2.18, "refractive_index_at_589_nm_by_polarisation": {"across c": 2.17, "along c": 2.2}, "birefringence_at_long_wavelengths": 0.028, "birefringence_at_589_nm": 0.027, "abbe_number": 25, "onset_of_direct_absorption_at_1_per_μm_eV": 3.25, "onset_of_direct_absorption_at_10_per_μm_eV": 5.34, "direct_absorption_at_589_nm_per_μm": 0}, "structure": {"cell": {"a": 6.449, "c": 6.233}, "sites": [["Ce", "3a", 0, 0, 0], ["Al", "3b", 0, 0, 0.5], ["H", "18h", 0.1183, 0.8817, 0.6765]], "relaxed_in": "r²SCAN", "starting_structure": "a calculated one, made by putting other elements into a structure from the Materials Project or the Crystallography Open Database and relaxing it with the learned potential PET-OMat"}, "ground_state": {"method": "r²SCAN", "program": "dft", "energy_above_hull_meV_per_atom": 0, "magnetic_order": "antiferromagnetic", "kind_of_order_is_decided_in_this_method": false}, "notes_on_the_results": {"notes": ["Every transition is moved up by 2.28 eV, which makes the least direct gap 3.05 eV, as in HSE06. The band gap in HSE06 is 2.61 eV, and without phonons nothing is absorbed between the two.", "The transition across r²SCAN's least direct gap is forbidden or nearly so: its Kane energy 2|p|²/m is under 0.01 eV. No transition at that point up to 3.0 eV higher has a mean Kane energy of 1 eV.", "Some polarisation reaches 1 per μm at 3.16 eV, and at 3.29 eV all of them do, a spread of 0.13 eV. By axis, it is first reached at 3.25 eV across c and 3.26 eV along c.", "Up to 10 eV, the mean ε₂, smoothed by 0.1 eV, has peaks of 0.32 at 3.3 eV, 0.37 at 4.0 eV, 7.8 at 6.9 eV and 7.1 at 8.6 eV.", "Sunlight (AM1.5G) offers 4.9 mA/cm² above the band gap of 2.61 eV, of which a film 500 nm thick on a mirror, with no reflection at its front, absorbs 0.9 by direct transitions. With only the radiative loss of a perfect absorber with that gap, a film's efficiency would be 1.8%. With so indirect a gap a real film also absorbs with a phonon's help, as silicon does, and could be far more efficient. That is as uncertain as the absorption near the edge.", "The shift exceeds the gap that it corrects, so the strength of the absorption near the edge is uncertain. Where that absorption is strong, the index is uncertain too, even at long wavelengths. In a magnet one shift for all transitions is crude, and those within an ion's own shell, which colour many such crystals, are missing. Its magnetic order, with its orbitals, has less symmetry than the given structure, and so adds to any difference between polarisations. Domains, or warmth, would average that part out. r²SCAN misplaces the f levels of Ce, so the transitions from or to them are unreliable.", "The order of its spins splits polarisations that the given structure makes alike, so the spread of the onsets is unsure, and the birefringence may owe something to that order.", "The remaining notes are on the crystal's structure and ground state.", "The magnetic order is undecided, since the states that were compared may fill their orbitals differently.", "In its magnetic order, a distortion strains the crystal by up to 0.2%, which is averaged out in the structure that is given."]}, "run_times": {"this_property": ["HSE06 single point with band energies (16 atoms, 48 k-points, bands at 8 k-points, spin-polarised): 2.0 min on 16 vCPUs (AMD EPYC).", "r²SCAN single point with independent-particle optics, 2 runs (16 atoms, 400 k-points, spin-polarised): 67 s (1 k-point for the optics, 44 empty bands) and 2.5 min (62 empty bands, k·p interpolation between the k-points) on 16 vCPUs.", "Together these used 89 vCPU-minutes."]}}